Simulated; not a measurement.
{"subject": "Diffusion of Rh along the Σ3 (111)[1-10] symmetric tilt boundary of Mo (bcc)", "series": ["Solutes and the host's own atoms diffusing along the Σ3 (111)[1-10] symmetric tilt boundary of Mo (bcc), in which the moving element changes", "Diffusion of Rh along grain boundaries of Mo (bcc), in which the boundary changes", "Diffusion of Rh along the Σ3 (111)[1-10] symmetric tilt boundary of metals, in which the host changes"], "method": "Plane-wave PAW r²SCAN in our DFT code, at a cutoff of 450 eV, with no spin–orbit coupling, zero-point energy, tunnelling or entropy. The periodic cell has 120 sites and one defect, 8.9 Å from its images. Its size is fixed, as are the atoms at its second boundary, 13.9 Å away. The perfect crystal's cell has 128 sites, and meshes that are about as dense. A learned potential proposed the defect's forms and the hops between them, some of several atoms at once, within about 4.5 Å of the boundary. An optimiser of ours then relaxed on r²SCAN's forces the forms that might be lowest, and the forms and saddles of the lowest routes, aiming at 0.03 eV/Å, on 6 k-points and with a Gaussian smearing of 0.25 eV. Those runs had no spin. It passed by those of the host's hops that the potential, corrected by the case's DFT results, put about 0.3 eV or more under their route's top. Hops in which atoms pass from site to site in a ring round the cell were left out. Each relaxed hop was traced from end to end, in steps that move no atom by more than about 1 Å, so a short one may have no points but its ends and its top. No frequencies were calculated. Each energy is a single point on 30 k-points, with a search for lower electronic states, extrapolated from a smearing of 0.15 eV. There the program solves a few k-points and interpolates to the rest, and the search's trials take a coarser mesh. The other methods are such single points on r²SCAN's deciding structures, on 30 k-points, scaled to their own volume of Mo: PBEsol (360 eV, lengths × 0.9932) and RPBE (360 eV, lengths × 1.008). Lengths, charges and moments are r²SCAN's. A route is a chain of hops that carries Rh on without end, at least partly along the named direction, and its migration barrier is its highest point over that defect's lowest form. A guest and its vacancy or extra atom travel together, within about half the cell's width, so routes on which they part are left out. Each activation energy counts from the lowest state in its own cell, so where the boundary binds the mover it can have a higher one than the crystal and still carry more. An activation energy adds the cost of forming that defect from the lowest state of Rh in the same cell, with the host's atoms taken from or given to the perfect crystal.", "known_errors": "In random cases without a gap, a second search, twice as hard and on another potential, changed the easiest direction's value by 0.03 eV on average (2% of the mean value), and by over 0.1 eV in 4 of 32, and the other direction's by 0.02 eV on average (1% of the mean value), and by over 0.1 eV in 3 of 32. In tests, mostly of metals' grain boundaries, a new search in a cell of about twice the area changed the easiest direction's value by 0.15 eV on average (8% of the mean value), and by over 0.1 eV in 7 of 12, and the other direction's by 0.13 eV on average (6% of the mean value), and by over 0.1 eV in 3 of 11. One ordered boundary or interface at 0 K isn't a real one, which is more disordered and has many routes.", "lab_check": "This sort missed its lab check, of activation energies in metals. Differences between guests in one metal were off by 0.41 eV, or 148% of their measured size. Differences between metals' self-diffusion were off by 0.50 eV, or 54% of their measured size. Most guests' measurements are of the triple product, which includes segregation, and were compared with the route's top over the guest in the perfect crystal. The median of three of our higher-energy boundaries stood for a polycrystal. Each was taken in its easiest direction, though a real polycrystal needs the harder ones too.", "clean_boundary": {"method": "r²SCAN", "crystal": "bcc", "sigma": 3, "disorientation_deg": 60.0, "energy_J_m2": 2.026, "excess_volume_A": 0.26, "work_of_separation_J_m2": 4.41, "roomiest_hole_radius_A": 2.1, "roomiest_hole_radius_in_the_bulk_A": 1.76, "repeat_in_coincidence_cells": 1, "found_by": "A search of 2,861 trials on interatomic potentials, ranked by the learned PET-MAD, varied the grains' slide, the boundary's number of atoms and its repeat, at the crystal's composition. r²SCAN relaxed the lowest candidates, and this is the lowest of those that ended soundly, or the simplest that ties with it. Another form lies within 3% of its energy."}, "in_the_perfect_crystal": [{"defect": "Rh on a site", "searched": {"PET-MAD": {"starts": 5, "forms": 1}, "r²SCAN": {"forms": 1}}, "forms": [{"form": "A", "Rh": {"neighbours_A": {"Mo": [2.76, 2.76, 2.76, 2.76, 2.77, 2.77, 2.77, 2.77, 3.1, 3.1, 3.1, 3.11, 3.11, 3.11]}, "next_atom_beyond_those_A": 4.45, "Voronoi_volume_A3": 15.9, "from_the_nearest_Mo_site_A": 0.0, "Bader_charge_e": -0.96}, "over_the_lowest_form_eV": {"r²SCAN": 0.0}}], "lowest_form_over_the_lowest_state_of_Rh_here_eV": {"r²SCAN": 0.0, "PBEsol": 0.0, "RPBE": 0.0}}, {"defect": "Rh in place of Mo, with one Mo vacancy", "searched": {"PET-MAD": {"starts": 25, "forms": 6, "paths": 15}, "r²SCAN": {"forms": 2, "paths": 2, "further_tops_looked_at": 1}}, "forms": [{"form": "A", "Rh": {"neighbours_A": {"Mo": [2.73, 2.73, 2.73, 2.75, 2.76, 2.76, 2.76, 3.07, 3.08, 3.08, 3.13, 3.13, 3.13]}, "next_atom_beyond_those_A": 4.41, "Voronoi_volume_A3": 17.2, "from_the_nearest_Mo_site_A": 0.03, "Bader_charge_e": -0.92}, "emptiest_Mo_site_before_it_was_emptied": {"neighbours_A": {"Mo": [2.73, 2.73, 2.73, 2.73, 2.73, 2.73, 2.73, 2.73, 3.15, 3.15, 3.15, 3.15, 3.15, 3.15]}, "next_atom_beyond_those_A": 4.46, "Voronoi_volume_A3": 15.6}, "nearest_atom_to_that_site_now_A": 2.67, "Rh_to_that_A": 2.7, "over_the_lowest_form_eV": {"r²SCAN": 0.0}}, {"form": "B", "Rh": {"neighbours_A": {"Mo": [2.73, 2.73, 2.73, 2.73, 2.78, 2.78, 2.78, 2.78, 3.1, 3.1, 3.1, 3.11, 3.16]}, "next_atom_beyond_those_A": 4.4, "Voronoi_volume_A3": 16.2, "from_the_nearest_Mo_site_A": 0.03, "Bader_charge_e": -1.03}, "emptiest_Mo_site_before_it_was_emptied": {"neighbours_A": {"Mo": [2.73, 2.73, 2.73, 2.73, 2.73, 2.73, 2.73, 2.73, 3.15, 3.15, 3.15, 3.15, 3.15, 3.15]}, "next_atom_beyond_those_A": 4.46, "Voronoi_volume_A3": 15.6}, "nearest_atom_to_that_site_now_A": 2.71, "Rh_to_that_A": 3.12, "over_the_lowest_form_eV": {"r²SCAN": 0.4}}], "lowest_form_over_the_lowest_state_of_Rh_here_eV": {"r²SCAN": 2.57, "PBEsol": 2.52, "RPBE": 2.31}, "main_hops": [{"hop": 1, "between_forms": ["A", "A"], "atoms_that_move_A": [["Rh", 2.67]], "Rh_at_the_top": {"neighbours_A": {"Mo": [2.66, 2.66, 2.66, 2.66, 2.66, 2.66]}, "next_atom_beyond_those_A": 3.35, "Voronoi_volume_A3": 19.1, "Bader_charge_e": -0.73}, "top_over_its_two_ends_eV": {"r²SCAN": [0.95, 0.95]}, "top_over_the_lowest_form_eV": {"r²SCAN": 0.95}}, {"hop": 2, "between_forms": ["A", "B"], "atoms_that_move_A": [["Mo", 2.66]], "Mo_at_the_top": {"neighbours_A": {"Mo": [2.63, 2.63, 2.67, 2.68, 2.73], "Rh": [2.64]}, "next_atom_beyond_those_A": 3.27, "Voronoi_volume_A3": 19.2, "Bader_charge_e": 0.23}, "top_over_its_two_ends_eV": {"r²SCAN": [1.31, 0.91]}, "top_over_the_lowest_form_eV": {"r²SCAN": 1.31}}], "lowest_route_in_any_direction": {"hops_in_a_repeat": 5, "repeat_A": 2.74, "highest_hop": 2, "migration_barrier_eV": {"r²SCAN": 1.31, "PBEsol": 1.18, "RPBE": 1.15}}}, {"defect": "Rh as an interstitial, or on a site beside an interstitial Mo atom", "not_calculated": "The learned potential put this defect's forms, and any routes that it found, over 1 eV above another's."}], "at_the_boundary": [{"defect": "Rh on a site", "searched": {"PET-MAD": {"starts": 25, "forms": 9}, "r²SCAN": {"forms": 3}}, "forms": [{"form": "A", "Rh": {"height_A": 1.37, "neighbours_A": {"Mo": [2.46, 2.51, 2.63, 2.64, 2.64, 2.86, 2.9, 2.91, 2.94, 2.95, 3.01]}, "next_atom_beyond_those_A": 4.08, "Voronoi_volume_A3": 15.1, "from_the_nearest_Mo_site_A": 0.17, "Bader_charge_e": -1.16}, "over_the_lowest_form_eV": {"r²SCAN": 0.0}}], "lowest_form_over_the_lowest_state_of_Rh_here_eV": {"r²SCAN": 0.0, "PBEsol": 0.0, "RPBE": 0.0}}, {"defect": "Rh in place of Mo, with one Mo vacancy", "searched": {"PET-MAD": {"starts": 261, "forms": 260, "paths": 584}, "r²SCAN": {"forms": 31, "paths": 13, "further_tops_looked_at": 29}}, "forms": [{"form": "A", "Rh": {"height_A": 1.38, "neighbours_A": {"Mo": [2.43, 2.46, 2.66, 2.69, 2.69, 2.82, 2.87, 2.91, 2.92, 2.94, 3.0]}, "next_atom_beyond_those_A": 4.05, "Voronoi_volume_A3": 15.0, "from_the_nearest_Mo_site_A": 0.19, "Bader_charge_e": -1.12}, "emptiest_Mo_site_before_it_was_emptied": {"height_A": 1.22, "neighbours_A": {"Mo": [2.44, 2.57, 2.66, 2.67, 2.67, 2.74, 2.83, 2.96, 3.05, 3.05, 3.05]}, "next_atom_beyond_those_A": 3.89, "Voronoi_volume_A3": 15.4}, "nearest_atom_to_that_site_now_A": 2.04, "Rh_to_that_A": 4.42, "host_atoms_well_off_their_sites": 1, "over_the_lowest_form_eV": {"r²SCAN": 0.0}}, {"form": "B", "Rh": {"height_A": 1.36, "neighbours_A": {"Mo": [2.43, 2.46, 2.66, 2.69, 2.69, 2.83, 2.86, 2.91, 2.93, 2.95, 2.99]}, "next_atom_beyond_those_A": 4.06, "Voronoi_volume_A3": 15.0, "from_the_nearest_Mo_site_A": 0.19, "Bader_charge_e": -1.12}, "emptiest_Mo_site_before_it_was_emptied": {"height_A": 1.21, "neighbours_A": {"Mo": [2.44, 2.57, 2.66, 2.67, 2.67, 2.73, 2.87, 2.95, 3.05, 3.05, 3.05]}, "next_atom_beyond_those_A": 3.91, "Voronoi_volume_A3": 15.4}, "nearest_atom_to_that_site_now_A": 2.04, "Rh_to_that_A": 4.39, "host_atoms_well_off_their_sites": 1, "over_the_lowest_form_eV": {"r²SCAN": 0.01}}, {"form": "C", "Rh": {"height_A": 1.39, "neighbours_A": {"Mo": [2.44, 2.45, 2.66, 2.69, 2.7, 2.85, 2.85, 2.9, 2.93, 2.94, 2.95]}, "next_atom_beyond_those_A": 4.08, "Voronoi_volume_A3": 14.9, "from_the_nearest_Mo_site_A": 0.2, "Bader_charge_e": -1.13}, "emptiest_Mo_site_before_it_was_emptied": {"height_A": 1.21, "neighbours_A": {"Mo": [2.44, 2.57, 2.66, 2.67, 2.67, 2.73, 2.87, 2.95, 3.05, 3.05, 3.05]}, "next_atom_beyond_those_A": 3.91, "Voronoi_volume_A3": 15.4}, "nearest_atom_to_that_site_now_A": 1.99, "Rh_to_that_A": 4.4, "over_the_lowest_form_eV": {"r²SCAN": 0.07}}, {"form": "D", "Rh": {"height_A": 1.37, "neighbours_A": {"Mo": [2.49, 2.56, 2.58, 2.61, 2.68, 2.72, 2.8, 3.05]}, "next_atom_beyond_those_A": 3.24, "Voronoi_volume_A3": 16.1, "from_the_nearest_Mo_site_A": 1.19, "Bader_charge_e": -0.95}, "emptiest_Mo_site_before_it_was_emptied": {"height_A": 1.22, "neighbours_A": {"Mo": [2.44, 2.57, 2.66, 2.67, 2.67, 2.74, 2.83, 2.96, 3.05, 3.05, 3.05]}, "next_atom_beyond_those_A": 3.89, "Voronoi_volume_A3": 15.4}, "nearest_atom_to_that_site_now_A": 1.39, "Rh_to_that_A": 3.67, "host_atoms_well_off_their_sites": 3, "over_the_lowest_form_eV": {"r²SCAN": 0.59}}, {"form": "E", "Rh": {"height_A": 1.43, "neighbours_A": {"Mo": [2.69, 2.71, 2.71, 2.73, 2.82, 2.84, 2.98, 3.02, 3.18, 3.27, 3.3]}, "next_atom_beyond_those_A": 3.42, "Voronoi_volume_A3": 18.3, "from_the_nearest_Mo_site_A": 0.64, "Bader_charge_e": -0.77}, "emptiest_Mo_site_before_it_was_emptied": {"height_A": 1.22, "neighbours_A": {"Mo": [2.44, 2.57, 2.66, 2.67, 2.67, 2.74, 2.83, 2.96, 3.05, 3.05, 3.05]}, "next_atom_beyond_those_A": 3.89, "Voronoi_volume_A3": 15.4}, "nearest_atom_to_that_site_now_A": 2.01, "Rh_to_that_A": 2.17, "host_atoms_well_off_their_sites": 1, "over_the_lowest_form_eV": {"r²SCAN": 0.92}}, {"form": "F", "Rh": {"height_A": 0.96, "neighbours_A": {"Mo": [2.63, 2.65, 2.67, 2.82, 2.82, 2.84, 2.86, 3.01, 3.08, 3.19, 3.19, 3.21, 3.23]}, "next_atom_beyond_those_A": 3.7, "Voronoi_volume_A3": 17.1, "from_the_nearest_Mo_site_A": 0.98, "Bader_charge_e": -0.82}, "emptiest_Mo_site_before_it_was_emptied": {"height_A": 1.22, "neighbours_A": {"Mo": [2.44, 2.57, 2.66, 2.67, 2.67, 2.74, 2.83, 2.96, 3.05, 3.05, 3.05]}, "next_atom_beyond_those_A": 3.89, "Voronoi_volume_A3": 15.4}, "nearest_atom_to_that_site_now_A": 2.18, "Rh_to_that_A": 4.98, "host_atoms_well_off_their_sites": 3, "over_the_lowest_form_eV": {"r²SCAN": 1.03}}], "lowest_form_over_the_lowest_state_of_Rh_here_eV": {"r²SCAN": 0.79, "PBEsol": 0.76, "RPBE": 0.72}, "main_hops": [{"hop": 1, "between_forms": ["D", "A"], "atoms_that_move_A": [["Rh", 1.15], ["Mo", 1.08]], "Rh_at_the_top": {"height_A": 1.38, "neighbours_A": {"Mo": [2.48, 2.52, 2.6, 2.65, 2.73, 2.75, 2.81, 3.03, 3.11]}, "next_atom_beyond_those_A": 3.51, "Voronoi_volume_A3": 16.3, "Bader_charge_e": -0.99}, "top_over_its_two_ends_eV": {"r²SCAN": [0.11, 0.7]}, "top_over_the_lowest_form_eV": {"r²SCAN": 0.7}}, {"hop": 2, "between_forms": ["one that isn't listed", "one that isn't listed"], "atoms_that_move_A": [["Mo", 1.65], ["Mo", 1.21], ["Mo", 0.96]], "Mo_at_the_top": {"height_A": 1.41, "neighbours_A": {"Mo": [2.63, 2.69, 2.7, 2.71, 2.72, 2.73, 2.76, 3.04, 3.29, 3.36, 3.4], "Rh": [3.08]}, "next_atom_beyond_those_A": 4.03, "Voronoi_volume_A3": 17.1, "Bader_charge_e": 0.05}, "top_over_the_lowest_form_eV": {"r²SCAN": 1.59}}, {"hop": 3, "between_forms": ["one that isn't listed", "E"], "atoms_that_move_A": [["Mo", 1.65], ["Mo", 1.09], ["Mo", 0.9]], "Mo_at_the_top": {"height_A": 1.38, "neighbours_A": {"Mo": [2.6, 2.65, 2.71, 2.72, 2.73, 2.75, 2.82, 2.96, 3.32, 3.33, 3.38], "Rh": [3.06]}, "next_atom_beyond_those_A": 4.09, "Voronoi_volume_A3": 17.0, "Bader_charge_e": 0.05}, "top_over_the_lowest_form_eV": {"r²SCAN": 1.59}}, {"hop": 4, "between_forms": ["F", "one that isn't listed"], "atoms_that_move_A": [["Mo", 1.33], ["Mo", 0.92]], "Mo_at_the_top": {"height_A": 1.38, "neighbours_A": {"Mo": [2.62, 2.62, 2.75, 2.76, 2.76, 2.77, 2.98, 2.99, 3.13, 3.14, 3.34, 3.34]}, "next_atom_beyond_those_A": 4.01, "Voronoi_volume_A3": 17.6, "Bader_charge_e": 0.06}, "top_over_the_lowest_form_eV": {"r²SCAN": 1.61}}, {"hop": 5, "between_forms": ["F", "E"], "atoms_that_move_A": [["Mo", 2.43], ["Mo", 2.27], ["Mo", 0.82]], "Mo_at_the_top": {"height_A": 1.4, "neighbours_A": {"Mo": [2.46, 2.48, 2.7, 2.8, 2.8, 2.93, 2.95, 2.96], "Rh": [2.84]}, "next_atom_beyond_those_A": 3.2, "Voronoi_volume_A3": 16.5, "Bader_charge_e": -0.04}, "top_over_its_two_ends_eV": {"r²SCAN": [0.6, 0.7]}, "top_over_the_lowest_form_eV": {"r²SCAN": 1.63}}], "lowest_route_along_[1-10]": {"hops_in_a_repeat": 12, "repeat_A": {"[1-10]": 2.23, "[11-2]": 3.86}, "highest_hop": 5, "migration_barrier_eV": {"r²SCAN": 1.63, "PBEsol": 1.48, "RPBE": 1.35}}, "lowest_route_along_[11-2]": {"hops_in_a_repeat": 12, "repeat_A": {"[1-10]": 2.23, "[11-2]": 3.86}, "highest_hop": 5, "migration_barrier_eV": {"r²SCAN": 1.63, "PBEsol": 1.48, "RPBE": 1.35}}}, {"defect": "Rh as an interstitial, or on a site beside an interstitial Mo atom", "searched": {"PET-MAD": {"starts": 212, "forms": 77, "paths": 1128}, "r²SCAN": {"forms": 11, "paths": 5, "further_tops_looked_at": 23}}, "forms": [{"form": "A", "Rh": {"height_A": 2.7, "neighbours_A": {"Mo": [2.33, 2.33, 2.66, 2.67, 2.67, 2.82, 2.82, 2.86, 2.87, 2.92, 2.93]}, "next_atom_beyond_those_A": 3.85, "Voronoi_volume_A3": 14.0, "from_the_nearest_Mo_site_A": 0.8, "Bader_charge_e": -1.08}, "Mo_atom_farthest_off_a_site": {"height_A": 0.37, "neighbours_A": {"Rh": [2.33], "Mo": [2.49, 2.65, 2.65, 2.66, 2.78, 2.8, 2.82, 3.01, 3.02, 3.02]}, "next_atom_beyond_those_A": 3.45, "Voronoi_volume_A3": 14.5, "from_the_nearest_Mo_site_A": 1.55}, "Rh_to_that_A": 2.33, "host_atoms_well_off_their_sites": 4, "over_the_lowest_form_eV": {"r²SCAN": 0.0}}, {"form": "B", "Rh": {"height_A": 2.57, "neighbours_A": {"Mo": [2.63, 2.66, 2.73, 2.8, 2.87, 2.88, 3.03, 3.05, 3.07, 3.08, 3.11, 3.19, 3.23]}, "next_atom_beyond_those_A": 3.46, "Voronoi_volume_A3": 17.5, "from_the_nearest_Mo_site_A": 0.49, "Bader_charge_e": -0.84}, "Mo_atom_farthest_off_a_site": {"height_A": 0.44, "neighbours_A": {"Mo": [2.34, 2.55, 2.67, 2.67, 2.72, 2.77, 2.78, 2.8, 3.03, 3.05, 3.05]}, "next_atom_beyond_those_A": 3.42, "Voronoi_volume_A3": 14.8, "from_the_nearest_Mo_site_A": 1.49}, "Rh_to_that_A": 3.46, "host_atoms_well_off_their_sites": 5, "over_the_lowest_form_eV": {"r²SCAN": 0.66}}, {"form": "C", "Rh": {"height_A": 2.76, "neighbours_A": {"Mo": [2.66, 2.68, 2.69, 2.86, 2.92, 2.93, 2.97, 2.99, 3.05, 3.06, 3.13, 3.14, 3.25]}, "next_atom_beyond_those_A": 3.6, "Voronoi_volume_A3": 17.6, "from_the_nearest_Mo_site_A": 0.27, "Bader_charge_e": -0.83}, "Mo_atom_farthest_off_a_site": {"height_A": 0.37, "neighbours_A": {"Mo": [2.3, 2.5, 2.64, 2.67, 2.71, 2.75, 2.8, 2.89, 2.98, 3.01, 3.05]}, "next_atom_beyond_those_A": 3.36, "Voronoi_volume_A3": 14.6, "from_the_nearest_Mo_site_A": 1.56}, "Rh_to_that_A": 3.77, "host_atoms_well_off_their_sites": 4, "over_the_lowest_form_eV": {"r²SCAN": 0.68}}], "lowest_form_over_the_lowest_state_of_Rh_here_eV": {"r²SCAN": 0.68, "PBEsol": 0.73, "RPBE": 0.66}, "main_hops": [{"hop": 1, "between_forms": ["A", "B"], "atoms_that_move_A": [["Rh", 2.4], ["Mo", 2.33]], "Rh_at_the_top": {"height_A": 2.66, "neighbours_A": {"Mo": [2.43, 2.54, 2.6, 2.66, 2.69, 2.76, 2.84, 2.94, 3.04]}, "next_atom_beyond_those_A": 3.52, "Voronoi_volume_A3": 16.7, "Bader_charge_e": -0.88}, "top_over_its_two_ends_eV": {"r²SCAN": [1.23, 0.57]}, "top_over_the_lowest_form_eV": {"r²SCAN": 1.23}}, {"hop": 2, "between_forms": ["A", "C"], "atoms_that_move_A": [["Rh", 2.41], ["Mo", 2.39]], "Rh_at_the_top": {"height_A": 2.74, "neighbours_A": {"Mo": [2.43, 2.56, 2.58, 2.65, 2.7, 2.79, 2.81, 2.93, 3.04]}, "next_atom_beyond_those_A": 3.45, "Voronoi_volume_A3": 16.7, "Bader_charge_e": -0.88}, "top_over_its_two_ends_eV": {"r²SCAN": [1.24, 0.56]}, "top_over_the_lowest_form_eV": {"r²SCAN": 1.24}}, {"hop": 3, "between_forms": ["B", "A"], "atoms_that_move_A": [["Rh", 2.51], ["Mo", 2.34]], "Rh_at_the_top": {"height_A": 2.69, "neighbours_A": {"Mo": [2.44, 2.53, 2.61, 2.67, 2.68, 2.75, 2.85, 2.97, 3.0]}, "next_atom_beyond_those_A": 3.51, "Voronoi_volume_A3": 16.7, "Bader_charge_e": -0.88}, "top_over_its_two_ends_eV": {"r²SCAN": [0.58, 1.24]}, "top_over_the_lowest_form_eV": {"r²SCAN": 1.24}}, {"hop": 4, "between_forms": ["A", "C"], "atoms_that_move_A": [["Rh", 2.5], ["Mo", 2.39]], "Rh_at_the_top": {"height_A": 2.67, "neighbours_A": {"Mo": [2.44, 2.55, 2.59, 2.66, 2.7, 2.79, 2.82, 2.94, 3.02]}, "next_atom_beyond_those_A": 3.45, "Voronoi_volume_A3": 16.7, "Bader_charge_e": -0.88}, "top_over_its_two_ends_eV": {"r²SCAN": [1.25, 0.56]}, "top_over_the_lowest_form_eV": {"r²SCAN": 1.25}}], "lowest_route_along_[1-10]": {"hops_in_a_repeat": 2, "repeat_A": {"[1-10]": 4.46, "[11-2]": 0.0}, "highest_hop": 3, "migration_barrier_eV": {"r²SCAN": 1.24, "PBEsol": 1.29, "RPBE": 1.13}}, "lowest_route_along_[11-2]": {"hops_in_a_repeat": 2, "repeat_A": {"[1-10]": 2.23, "[11-2]": 3.86}, "highest_hop": 4, "migration_barrier_eV": {"r²SCAN": 1.25, "PBEsol": 1.3, "RPBE": 1.13}}}], "result": {"in the perfect crystal": {"carried_in_r²SCAN_by": "Rh in place of Mo, with one Mo vacancy", "activation_energy_eV": {"r²SCAN": 3.88, "PBEsol": 3.7, "RPBE": 3.46}}, "along [1-10]": {"carried_in_r²SCAN_by": "Rh as an interstitial, or on a site beside an interstitial Mo atom", "activation_energy_eV": {"r²SCAN": 1.92, "PBEsol": 2.02, "RPBE": 1.79}}, "along [11-2]": {"carried_in_r²SCAN_by": "Rh as an interstitial, or on a site beside an interstitial Mo atom", "activation_energy_eV": {"r²SCAN": 1.93, "PBEsol": 2.03, "RPBE": 1.8}}, "segregation_energy_eV_negative_if_bound": {"r²SCAN": -1.38, "PBEsol": -1.3, "RPBE": -1.24}, "easiest_top_over_the_lowest_state_in_the_perfect_crystal_eV": {"r²SCAN": 0.54, "PBEsol": 0.72, "RPBE": 0.56}, "easiest_direction_less_the_perfect_crystal_eV": {"r²SCAN": -1.96, "PBEsol": -1.68, "RPBE": -1.67}, "agreement": "The methods agree on the sign. In r²SCAN, PBEsol and RPBE the activation energy is lower along the boundary. They span 0.29 eV, or 15% of the largest.", "with_the_segregation_energy_counted": {"about": "That difference plus the segregation energy is the change in the activation energy of the flux of Rh, while it's dilute and in equilibrium with the perfect crystal. A strongly bound one soon fills its sites, and then gains less.", "easiest_direction_less_the_perfect_crystal_eV": {"r²SCAN": -3.34, "PBEsol": -2.98, "RPBE": -2.9}, "agreement": "The methods agree on the sign. In r²SCAN, PBEsol and RPBE that flux has a lower activation energy along the boundary. They span 0.44 eV, or 13% of the largest."}, "second_code": "On the same structures and the relaxations' k-points, r²SCAN gives the easiest route a migration barrier of 1.25 eV in our DFT code and 1.25 eV in VASP, 0% apart.", "log10_rates": {"about": "The common logarithm of (kT/h) exp(−E/kT), per second, with that activation energy as E. The prefactor is assumed, and entropies and correlation are left out, so it may be off by a few powers of ten.", "at_100_C": {"easiest direction": {"r²SCAN": -13.0, "PBEsol": -14.4, "RPBE": -11.3, "spread": 3.1}, "perfect crystal": {"r²SCAN": -39.5, "PBEsol": -37.1, "RPBE": -33.8, "spread": 5.7}}, "at_400_C": {"easiest direction": {"r²SCAN": -1.2, "PBEsol": -2.0, "RPBE": -0.3, "spread": 1.7}, "perfect crystal": {"r²SCAN": -15.9, "PBEsol": -14.6, "RPBE": -12.8, "spread": 3.1}}}}, "structures": {"of": "Rh as an interstitial, or on a site beside an interstitial Mo atom, at the boundary, relaxed in r²SCAN", "cell_A": [[8.9117, 0.0, 0.0], [4.4559, 7.7178, 0.0], [0.0, 0.0, 27.8113]], "boundary_at_z_A": 13.91, "symbols": "Mo Mo Mo Mo Mo Mo Mo Mo Mo Mo Mo Mo Mo Mo Mo Mo Mo Mo Mo Mo Mo Mo Mo Mo Mo Mo Mo Mo Mo Mo Mo Mo Mo Mo Mo Mo Mo Mo Mo Mo Mo Mo Mo Mo Mo Mo Mo Mo Mo Mo Mo Mo Mo Mo Mo Mo Mo Mo Mo Mo Mo Mo Mo Mo Mo Mo Mo Mo Mo Mo Mo Mo Mo Mo Mo Mo Mo Mo Mo Mo Mo Mo Mo Mo Mo Mo Mo Mo Mo Mo Mo Mo Mo Mo Mo Mo Mo Mo Mo Mo Mo Mo Mo Mo Mo Mo Mo Mo Mo Mo Mo Mo Mo Mo Mo Mo Mo Mo Mo Mo Rh", "lowest_form_A": [[3.34, 1.93, 0.01], [1.06, 0.78, 1.22], [5.52, 3.34, 1.92], [5.62, 3.09, 25.91], [1.17, 0.51, 26.6], [5.57, 5.79, 0.01], [3.29, 4.64, 1.22], [7.74, 7.2, 1.92], [7.85, 6.95, 25.91], [3.4, 4.37, 26.6], [7.8, 1.93, 0.01], [5.51, 0.78, 1.22], [9.97, 3.34, 1.92], [10.08, 3.09, 25.91], [5.63, 0.51, 26.6], [10.03, 5.79, 0.01], [7.74, 4.64, 1.22], [12.2, 7.2, 1.92], [12.31, 6.95, 25.91], [7.85, 4.37, 26.6], [3.29, 2.06, 2.83], [1.06, 0.76, 3.76], [5.52, 3.34, 4.65], [3.3, 2.05, 5.55], [1.06, 0.76, 6.39], [5.52, 3.32, 7.38], [3.3, 2.04, 8.26], [1.06, 0.76, 8.88], [5.53, 3.3, 9.96], [1.15, 0.56, 13.54], [5.59, 3.15, 12.45], [3.38, 1.85, 14.15], [5.6, 3.14, 15.04], [1.15, 0.55, 16.03], [3.39, 1.84, 16.85], [5.61, 3.12, 17.76], [1.16, 0.55, 18.68], [3.39, 1.83, 19.56], [5.62, 3.11, 20.46], [1.16, 0.53, 21.36], [3.39, 1.81, 22.27], [5.62, 3.1, 23.18], [1.16, 0.53, 24.05], [3.4, 1.8, 24.99], [5.52, 5.92, 2.84], [3.29, 4.62, 3.77], [7.76, 7.19, 4.64], [5.52, 5.9, 5.55], [3.29, 4.62, 6.48], [7.78, 7.17, 7.35], [5.52, 5.89, 8.27], [3.31, 4.6, 9.24], [7.77, 7.16, 9.94], [5.56, 5.71, 11.23], [3.37, 4.43, 13.18], [7.82, 7.01, 12.44], [5.6, 5.7, 14.16], [7.86, 6.98, 15.06], [3.38, 4.42, 15.93], [5.61, 5.69, 16.86], [7.85, 6.98, 17.76], [3.38, 4.4, 18.66], [5.61, 5.68, 19.56], [7.85, 6.97, 20.47], [3.39, 4.39, 21.36], [5.62, 5.67, 22.27], [7.85, 6.95, 23.18], [3.39, 4.38, 24.05], [5.62, 5.66, 24.99], [7.74, 2.06, 2.83], [5.52, 0.76, 3.77], [9.97, 3.35, 4.65], [7.74, 2.06, 5.55], [5.52, 0.75, 6.48], [9.98, 3.36, 7.35], [7.75, 2.04, 8.26], [5.53, 0.74, 9.23], [9.98, 3.31, 9.98], [7.71, 2.0, 11.18], [5.6, 0.58, 13.17], [10.05, 3.16, 12.48], [7.82, 1.85, 14.15], [10.06, 3.16, 15.06], [5.61, 0.56, 15.93], [7.83, 1.84, 16.85], [10.07, 3.13, 17.76], [5.61, 0.55, 18.66], [7.84, 1.83, 19.56], [10.07, 3.11, 20.47], [5.62, 0.53, 21.36], [7.85, 1.81, 22.27], [10.08, 3.1, 23.18], [5.62, 0.53, 24.05], [7.85, 1.8, 24.99], [9.97, 5.92, 2.83], [7.75, 4.62, 3.77], [12.19, 7.19, 4.64], [9.98, 5.91, 5.54], [7.75, 4.62, 6.48], [12.18, 7.17, 7.35], [9.98, 5.89, 8.31], [7.75, 4.6, 9.24], [12.2, 7.16, 9.95], [10.02, 5.8, 11.21], [7.82, 4.43, 13.17], [12.27, 7.0, 12.45], [10.06, 5.72, 14.11], [12.26, 6.98, 15.06], [7.84, 4.42, 15.93], [10.06, 5.7, 16.86], [12.28, 6.98, 17.76], [7.84, 4.4, 18.66], [10.07, 5.69, 19.57], [12.3, 6.97, 20.47], [7.84, 4.39, 21.36], [10.07, 5.67, 22.28], [12.3, 6.95, 23.18], [7.85, 4.38, 24.05], [10.08, 5.66, 24.99], [3.41, 1.99, 11.2], [1.1, 0.65, 11.21]], "top_of_the_easiest_route_A": [[3.34, 1.93, 0.01], [1.06, 0.78, 1.22], [5.52, 3.34, 1.92], [5.62, 3.09, 25.91], [1.17, 0.51, 26.6], [5.57, 5.79, 0.01], [3.29, 4.64, 1.22], [7.74, 7.2, 1.92], [7.85, 6.95, 25.91], [3.4, 4.37, 26.6], [7.8, 1.93, 0.01], [5.51, 0.78, 1.22], [9.97, 3.34, 1.92], [10.08, 3.09, 25.91], [5.63, 0.51, 26.6], [10.03, 5.79, 0.01], [7.74, 4.64, 1.22], [12.2, 7.2, 1.92], [12.31, 6.95, 25.91], [7.85, 4.37, 26.6], [3.29, 2.06, 2.83], [1.06, 0.76, 3.77], [5.51, 3.33, 4.65], [3.29, 2.05, 5.55], [1.06, 0.76, 6.49], [5.53, 3.31, 7.35], [3.3, 1.99, 8.29], [1.08, 0.73, 9.28], [5.46, 3.3, 9.94], [1.14, 0.56, 13.15], [5.51, 3.18, 12.5], [3.36, 1.82, 14.13], [5.58, 3.13, 15.07], [1.12, 0.57, 15.92], [3.37, 1.85, 16.86], [5.59, 3.13, 17.76], [1.14, 0.55, 18.66], [3.38, 1.83, 19.56], [5.61, 3.11, 20.46], [1.16, 0.54, 21.36], [3.39, 1.82, 22.27], [5.62, 3.1, 23.18], [1.16, 0.53, 24.05], [3.4, 1.8, 24.99], [5.52, 5.92, 2.84], [3.29, 4.62, 3.77], [7.75, 7.21, 4.66], [5.52, 5.91, 5.55], [3.3, 4.6, 6.47], [7.74, 7.22, 7.34], [5.52, 5.9, 8.26], [3.33, 4.58, 9.21], [7.77, 7.13, 9.96], [5.62, 5.74, 11.22], [3.36, 4.43, 13.19], [7.83, 6.98, 12.45], [5.58, 5.74, 14.15], [7.81, 7.03, 15.07], [3.37, 4.41, 15.93], [5.59, 5.71, 16.86], [7.83, 7.0, 17.75], [3.37, 4.41, 18.66], [5.61, 5.69, 19.56], [7.84, 6.97, 20.46], [3.38, 4.39, 21.36], [5.62, 5.67, 22.27], [7.85, 6.96, 23.17], [3.39, 4.39, 24.05], [5.62, 5.66, 24.98], [7.74, 2.06, 2.84], [5.52, 0.76, 3.77], [9.99, 3.33, 4.65], [7.75, 2.04, 5.56], [5.54, 0.76, 6.48], [9.99, 3.31, 7.35], [7.78, 2.03, 8.36], [5.51, 0.7, 9.19], [10.14, 3.32, 9.93], [7.87, 3.7, 11.17], [5.57, 0.55, 13.22], [10.15, 3.15, 12.48], [7.83, 1.85, 14.06], [10.05, 3.13, 15.06], [5.61, 0.57, 15.93], [7.83, 1.84, 16.84], [10.07, 3.12, 17.76], [5.61, 0.55, 18.66], [7.83, 1.83, 19.56], [10.06, 3.11, 20.46], [5.61, 0.53, 21.36], [7.84, 1.81, 22.27], [10.07, 3.1, 23.18], [5.62, 0.53, 24.05], [7.85, 1.8, 24.98], [9.97, 5.92, 2.84], [7.75, 4.62, 3.77], [12.21, 7.19, 4.65], [9.98, 5.91, 5.55], [7.76, 4.61, 6.41], [12.22, 7.18, 7.36], [10.02, 5.9, 8.26], [7.77, 4.68, 8.96], [12.27, 7.03, 9.91], [10.0, 5.8, 11.23], [7.83, 4.5, 13.46], [12.31, 6.9, 12.44], [10.08, 5.73, 14.15], [12.28, 7.0, 15.04], [7.83, 4.42, 16.0], [10.06, 5.71, 16.85], [12.29, 6.98, 17.75], [7.83, 4.41, 18.67], [10.06, 5.69, 19.56], [12.29, 6.97, 20.46], [7.84, 4.39, 21.36], [10.07, 5.67, 22.27], [12.3, 6.96, 23.17], [7.85, 4.39, 24.05], [10.08, 5.66, 24.98], [3.36, 1.87, 11.21], [-1.78, 1.37, 11.22]]}, "run_times": ["search for forms and paths on the learned potential PET-MAD, 29 runs (119 to 129 atoms): 1 to 4,445 s each on 8 vCPUs (AMD EPYC 9755).", "search for forms and paths on the learned potential PET-MAD, 2 runs (119 to 121 atoms): 1,924 to 6,927 s each on 16 vCPUs (AMD EPYC 9755).", "force constants on the learned potential PET-MAD, from which DFT's optimiser starts, 22 runs (119 to 121 atoms): 36 to 310 s each on 8 vCPUs (AMD EPYC 9755).", "r²SCAN relaxations of forms, paths and saddles in our DFT code, 29 runs (119 to 121 atoms): 12 to 239 s each on one H100.", "r²SCAN single point, with a search for lower electronic states, in our DFT code, 24 runs (119 to 128 atoms): 34 to 69 s each on one H100.", "PBEsol stresses of the perfect crystal, for its lattice, in our DFT code (1 atoms): 5 s on 16 vCPUs (AMD EPYC).", "PBEsol single point, with a search for lower electronic states, in our DFT code, 14 runs (119 to 128 atoms): 20 to 32 s each on one H100.", "RPBE stresses of the perfect crystal, for its lattice, in our DFT code (1 atoms): 4 s on 16 vCPUs (AMD EPYC).", "RPBE single point, with a search for lower electronic states, in our DFT code, 14 runs (119 to 128 atoms): 19 to 26 s each on one H100.", "r²SCAN single point, with a search for lower electronic states, in our DFT code, 2 runs (120 to 128 atoms): 265 to 537 s each on 16 vCPUs (AMD EPYC).", "r²SCAN relaxations of forms, paths and saddles in our DFT code, 5 runs (127 to 128 atoms): 429 to 1,206 s each on 8 vCPUs (AMD EPYC 9755).", "PBEsol single point, with a search for lower electronic states, in our DFT code (128 atoms): 26 s on one H200.", "RPBE single point, with a search for lower electronic states, in our DFT code (128 atoms): 15 s on one H200."]}